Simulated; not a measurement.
{"formula": "Eu2SiN3", "space_group": "Cmce", "property": "optical response and colour of a metal", "method": {"name": "r²SCAN", "program": "dft", "known_error": "In our tests on 21 metals, its reflectance near 633 nm missed the measured one by 4 percentage points in the median, but by 19 to 28 in copper, TiN and AuAl₂, and in an earlier test by 38 in VN."}, "notes": ["The spectrum is that of independent particles, without local fields or spin–orbit coupling. The free electrons' damping isn't calculated, but taken as 0.1 eV. The transitions between bands are smeared by 0.1 eV, and their lifetimes, which would smooth peaks and dips, are left out.", "A reflectance is a flat surface's at normal incidence, and the colour is that of its mirror reflection in daylight. They and ε are means over polarisations. The film is free-standing and has that mean ε, and the sunlight is AM1.5G. The sphere is far smaller than the wavelength, and a value for a range is a mean over photon energy.", "These are the figures of the magnetic order that is given, and can change much with that order. The plasma energy and colour can be far off if the moments are false. r²SCAN misplaces the f levels of Eu, so the transitions from or to them are unreliable.", "The lowest plasmon is taken as the first energy at which ε₁ rises through zero with an ε₂ under 2, or under 5 if that zero is sharp.", "The remaining notes are on the crystal's structure and ground state.", "r²SCAN can make the volume of a compound of divalent Eu 5% too small.", "r²SCAN can choose the wrong magnetic order in a metal."], "caution": "The crystal's structure or ground state is in some doubt; see the notes after the results.", "structure": {"cell": {"a": 5.419, "b": 10.607, "c": 11.642}, "sites": [["Eu", "8f", 0, 0.0516, 0.1439], ["Eu", "8f", 0, 0.1408, 0.5757], ["Si", "8f", 0, 0.2429, 0.3353], ["N", "8e", 0.25, 0.2801, 0.25], ["N", "8f", 0, 0.0808, 0.3665], ["N", "8f", 0, 0.1587, 0.9551]], "relaxed_in": "r²SCAN", "starting_structure": "a measured one from the Crystallography Open Database"}, "values": {"unscreened_plasma_energy_of_free_electrons_eV": 1.0, "least_unscreened_plasma_energy_over_polarisations_eV": 0.69, "polarisation_of_plasmon_and_onset": "along a", "lowest_plasmon_eV": null, "interband_onset_eV": null, "reflectance_percent": {"450 nm": 19, "550 nm": 19, "633 nm": 22, "650 nm": 22}, "permittivity_at_633_nm": {"ε1": 6.7, "ε2": 2.9}, "interband_ε2": {"0.5 eV": 8.2, "0.75 eV": 3.6, "1 eV": 0.84, "1.25 eV": 0.11, "1.5 eV": 0.93, "2 eV": 3.0, "3 eV": 2.2, "5 eV": 4.4}, "colour_CIELAB": {"L*": 52, "a*": 4, "b*": 1, "C*": 4}, "sunlight_absorbed_by_an_opaque_piece_percent": 80, "daylight_through_a_10_nm_film_percent": 72, "width_of_hyperbolic_range_eV": 0.0, "absorption_of_a_small_sphere_in_water_um2_per_um3": {"400 to 700 nm": 6.3, "700 to 1350 nm": 1.8}, "mean_interband_ε2_from_800_to_2500_nm": 2.1}, "ground_state": {"method": "r²SCAN", "program": "dft", "energy_above_hull_meV_per_atom": 0, "magnetic_order": "ferromagnetic"}, "notes_on_the_results": {"notes": ["The free electrons' plasma energy is 1.00 eV (1.4 along a, 0.7 along b and 0.7 along c). The plasmon is given for light polarised along a, where the crystal conducts best. That polarisation's ε₁ first rises through zero at 0.77 eV, but with an ε₂ of 2.8 that is too damped to count as a plasmon. With such a loss a zero counts only if its width is under a fifth of its energy, and this one's width is 0.64 eV. That polarisation has no plasmon up to 24 eV.", "Up to 8 eV, the mean ε₂ of the transitions between bands has a local peak of 3.1 at 2.1 eV. For light polarised along a, the ε₂ of the transitions between bands is already over 1 at 0.3 eV, the lowest energy that is looked at, so no onset is given. But it falls under 1 higher up. Counting only energies below 5 eV, it stays there longest from 0.92 eV, and that stretch ends at 1.45 eV.", "Between 0.5 and 5 eV, a small sphere of it in water absorbs with its most prominent peak at 0.76 eV, where its cross-section for each volume is 15 μm² per μm³ and ε is −1.6 + 4.1i for the polarisation that absorbs most. By 5 eV that cross-section has risen further, to 23. The sphere's plasmon needs ε₁ near −3.5 and a small ε₂.", "From 0.78 eV to 0.88 eV, ε₁ is negative for one polarisation and positive for another. But to count as hyperbolic it has to be larger in size than ε₂ in both, and no such range is 0.05 eV wide. Within that stretch it comes nearest at 0.83 eV, where ε is 0.50 + 2.2i along a, −0.21 + 2.7i along b and −0.72 + 3.0i along c.", "The remaining notes are on the crystal's structure and ground state.", "Its Eu has a moment of about 6 μB, which marks it as trivalent, or nearly so. The real trivalent ion has no moment in its ground state, since its orbital moment, which is left out here, cancels its spin. r²SCAN also puts its one empty majority-spin 4f level at or just above the Fermi level, which closes any real gap or makes it far too narrow.", "r²SCAN puts europium's filled 4f states too high, which often closes a gap, and then makes its magnetic order unreliable. In that functional the crystal's electrons nearly fill whole bands, so the real one may well be a semiconductor."]}, "run_times": {"this_property": ["r²SCAN single point with independent-particle optics (24 atoms, 384 k-points, 200 empty bands, k·p interpolation between the k-points, spin-polarised): 99 min on 16 vCPUs (AMD EPYC)."]}}